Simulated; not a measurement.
{"formula": "Zr3O3N2", "space_group": "Cm", "property": "infrared spectrum", "method": {"name": "r²SCAN, from the harmonic vibrations at Γ and the Born charges", "program": "dft", "known_error": "In our tests of r²SCAN on 200 measured infrared and Raman lines of 41 crystals, half of the frequencies were within 1.6% and nine in ten within 7%, soft ones worst, but no intensity was compared with a measurement."}, "notes": ["By symmetry, the optical modes are 30A′ + 15A″, seen in both Raman and infrared spectra.", "The lines are at their harmonic, transverse frequencies. Stability away from Γ wasn't calculated. Only some are described one by one, mostly the strongest. Intensities are areas, averaged over directions and for a mole of the formula as it's written. A relative one has the largest as 100. Brackets give the direction of the field that is absorbed. Only the main shares of the kinetic energy are given. A line with no motion named may still stretch bonds.", "The remaining notes are on the crystal's structure and ground state.", "The gap in r²SCAN is typically 20 to 30% too narrow, by our tests."], "structure": {"cell": {"a": 10.598, "b": 4.053, "c": 10.655, "beta": 90.39}, "sites": [["Zr", "2a", 0, 0, 0], ["Zr", "2a", 0.0025, 0, 0.3707], ["Zr", "2a", 0.0472, 0, 0.6823], ["Zr", "2a", 0.665, 0, 0.1903], ["Zr", "2a", 0.7147, 0, 0.4939], ["Zr", "2a", 0.7172, 0, 0.8711], ["O", "2a", 0.5504, 0, 0.0058], ["O", "2a", 0.6103, 0, 0.6866], ["O", "2a", 0.8093, 0, 0.0461], ["O", "2a", 0.8124, 0, 0.3188], ["O", "2a", 0.8975, 0, 0.8156], ["O", "2a", 0.9018, 0, 0.5502], ["N", "2a", 0.0934, 0, 0.1784], ["N", "2a", 0.153, 0, 0.8607], ["N", "2a", 0.1578, 0, 0.5159], ["N", "2a", 0.5596, 0, 0.3595]], "relaxed_in": "r²SCAN", "starting_structure": "a calculated one from the Materials Project"}, "values": {"infrared_active_lines": 45, "strongest_line_cm-1": 433, "its_intensity_km_per_mol": 4840, "total_intensity_km_per_mol": 13551, "highest_polar_longitudinal_frequency_cm-1": 796, "lines": [{"frequency_cm-1": 115, "symmetry": "A″ (∥ b)", "relative_intensity": 0, "raman_active": true, "kinetic_energy": "Zr 77%, O 19%"}, {"frequency_cm-1": 295, "symmetry": "A′ (⊥ b)", "relative_intensity": 41, "raman_active": true, "kinetic_energy": "O 65%, Zr 27%", "motion": "stretches Zr–O"}, {"frequency_cm-1": 330, "symmetry": "A′ (⊥ b)", "relative_intensity": 17, "raman_active": true, "kinetic_energy": "O 48%, Zr 33%, N 19%", "motion": "stretches Zr–O"}, {"frequency_cm-1": 368, "symmetry": "A′ (⊥ b)", "relative_intensity": 12, "raman_active": true, "kinetic_energy": "O 51%, Zr 34%, N 15%"}, {"frequency_cm-1": 418, "symmetry": "A′ (⊥ b)", "relative_intensity": 13, "raman_active": true, "kinetic_energy": "N 64%, O 26%"}, {"frequency_cm-1": 433, "symmetry": "A″ (∥ b)", "relative_intensity": 100, "raman_active": true, "kinetic_energy": "N 48%, O 39%", "motion": "stretches Zr–N and Zr–O"}, {"frequency_cm-1": 487, "symmetry": "A′ (⊥ b)", "relative_intensity": 17, "raman_active": true, "kinetic_energy": "O 58%, N 34%", "motion": "stretches Zr–O"}, {"frequency_cm-1": 490, "symmetry": "A′ (⊥ b)", "relative_intensity": 16, "raman_active": true, "kinetic_energy": "N 52%, O 42%", "motion": "stretches Zr–O and Zr–N"}, {"frequency_cm-1": 534, "symmetry": "A′ (⊥ b)", "relative_intensity": 8, "raman_active": true, "kinetic_energy": "N 67%, O 30%", "motion": "stretches Zr–N"}, {"frequency_cm-1": 728, "symmetry": "A′ (⊥ b)", "relative_intensity": 2, "raman_active": true, "kinetic_energy": "O 59%, N 37%", "motion": "stretches Zr–O"}], "all_absorbing_lines_cm-1": [115, 119, 123, 130, 141, 167, 173, 176, 181, 195, 206, 210, 228, 230, 235, 246, 272, 280, 295, 311, 330, 341, 368, 380, 401, 418, 433, 463, 476, 478, 487, 490, 510, 510, 534, 560, 569, 586, 604, 628, 641, 658, 695, 717, 728], "their_relative_intensities": [0, 0, 0, 0, 0, 1, 0, 0, 0, 1, 0, 0, 0, 0, 0, 3, 1, 6, 41, 5, 17, 7, 12, 0, 3, 13, 100, 1, 3, 2, 17, 16, 2, 2, 8, 0, 1, 4, 1, 1, 0, 3, 1, 4, 2]}, "ground_state": {"method": "r²SCAN", "program": "dft", "energy_above_hull_meV_per_atom": 3, "magnetic_order": "none"}, "notes_on_the_results": {"notes": ["The Born charges, as means over directions and each element's atoms, are 5.12 for Zr, −2.75 for O and −3.55 for N."]}, "run_times": {"this_property": ["r²SCAN DFPT Γ-point phonons, permittivity and Born charges with their ground state (16 atoms, 48 k-points, 256-point k-mesh for the field's response in a reduced basis): 19 min on 16 vCPUs (Intel Xeon)."]}}